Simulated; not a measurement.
{"formula": "Gd3YV4O16", "space_group": "C222", "property": "orbital make-up of the electronic states", "method": {"name": "r²SCAN, with Löwdin's projections of the states", "program": "our DFT code", "known_error": "In our tests on 61 crystals, our DFT code and VASP agreed within 0.05 eV on a centre and 1 point on a share nine times in ten, but another choice of orbitals often changes a share by 10 to 60% of itself, and typically moves a centre by 0.1 eV, or by 0.3 for an early metal's d and 0.7 for a metal's p."}, "notes": ["Our DFT code projects the states on free atoms' orbitals, made orthogonal by Löwdin's method, and our own script averages over energy, so counts and shares are approximate.", "A shell's centre is the mean energy of the middle 80% of its filled states, over all its element's atoms, and its marks are the means around their 10% and 90% points. Its count includes its share of the bonds, so a formally empty shell has one too.", "What a shell has below the lowest energy that is counted, as in the 2s bands of N, O and F, is left out, so its count can be short.", "r²SCAN puts Gd's filled 4f states about 3 eV too high, and its empty ones too low.", "Energies are from the valence-band top, and states are counted down to −12 eV. A shell may have gaps between its marks, so its centre is a mean and needn't be a level. Weight in a distant band can pull a mark far out, and the centre too.", "The shares of the highest filled and the lowest empty state are means over any states that are degenerate with them. Those within 0.3 eV can differ, since a flatter band nearby can outweigh that state.", "The rest of the states lies in shells that aren't named, such as most elements' outer s, or in no orbital, as between the atoms. Most metals' empty p shells aren't projected on, so their neighbours' counts and shares take in part of that weight.", "The d shells of Gd and Y are wide enough to take in part of the neighbours' states, so their weight in the filled states can be too high.", "These states are calculated without spin–orbit coupling, which would split Gd 4f.", "The remaining notes are on the crystal's structure and ground state.", "In a wide-gap oxide of Ti, V, Nb, Ta, Mo or W, the gap in r²SCAN is typically 0 to 15% below the measured edge of absorption, by our tests.", "r²SCAN can choose the wrong magnetic order, or give one to a crystal that really has none."], "caution": "The crystal's structure or ground state is in some doubt; see the notes after the results.", "structure": {"cell": {"a": 6.326, "b": 10.171, "c": 10.174}, "sites": [["Gd", "2a", 0, 0, 0], ["Gd", "4k", 0.25, 0.25, 0.2512], ["Y", "2c", 0.5, 0, 0.5], ["V", "2b", 0, 0.5, 0], ["V", "2d", 0, 0, 0.5], ["V", "4k", 0.25, 0.25, 0.7475], ["O", "8l", 0.0784, 0.1589, 0.8395], ["O", "8l", 0.0785, 0.3423, 0.6562], ["O", "8l", 0.1722, 0.4086, 0.0913], ["O", "8l", 0.1737, 0.0908, 0.4091]], "relaxed_in": "r²SCAN", "starting_structure": "a calculated one from the Materials Project"}, "values": {"filled_shells": {"Gd 5d": {"electrons_per_atom": 1.1, "centre_eV": -2.52, "lower_mark_eV": -3.7, "upper_mark_eV": -0.9}, "Gd 4f": {"electrons_per_atom": 7.1, "centre_eV": -1.89, "lower_mark_eV": -2.4, "upper_mark_eV": -1.2}, "Y 4d": {"electrons_per_atom": 1.1, "centre_eV": -2.52, "lower_mark_eV": -3.7, "upper_mark_eV": -1.0}, "V 3d": {"electrons_per_atom": 2.9, "centre_eV": -2.97, "lower_mark_eV": -3.7, "upper_mark_eV": -1.8}, "O 2p": {"electrons_per_atom": 4.8, "centre_eV": -1.9, "lower_mark_eV": -3.6, "upper_mark_eV": -0.4}}, "shares_within_0.3_eV_of_the_valence_band_top_percent": {"O 2p": 96, "Gd 4f": 2, "the rest": 1}, "shares_within_0.3_eV_of_the_conduction_band_bottom_percent": {"V 3d": 68, "Gd 5d": 14, "O 2p": 12, "Y 4d": 5, "the rest": 1}, "shares_of_the_highest_filled_state_percent": {"O 2p": 99, "the rest": 1}, "shares_of_the_lowest_empty_state_percent": {"V 3d": 70, "Gd 5d": 17, "O 2p": 7, "Y 4d": 5, "the rest": 1}, "other_spins_edge_below_the_valence_band_top_eV": 0.0, "other_spins_edge_above_the_conduction_band_bottom_eV": 0.03, "top_and_bottom_have_opposite_spins": false}, "ground_state": {"method": "r²SCAN", "program": "our DFT code", "energy_above_hull_meV_per_atom": 1, "magnetic_order": "ferrimagnetic", "kind_of_order_is_decided_in_this_method": false}, "notes_on_the_results": {"notes": ["The remaining notes are on the crystal's structure and ground state.", "The magnetic order is undecided, since the lowest states are too close to rank with confidence."]}, "run_times": {"this_property": ["Our DFT code, r²SCAN single point with density of states (24 atoms, 75 k-points, 726-point k-mesh for the density of states, spin-polarised): 3.2 min on 16 vCPUs (Intel Xeon)."]}}